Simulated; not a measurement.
{"formula": "PtAg2Au4", "space_group": "C2/m", "property": "optical response and colour of a metal", "method": {"name": "r²SCAN", "program": "dft", "known_error": "In our tests on 21 metals, its reflectance near 633 nm missed the measured one by 4 percentage points in the median, but by 19 to 28 in copper, TiN and AuAl₂, and in an earlier test by 38 in VN."}, "notes": ["The spectrum is that of independent particles, without local fields or spin–orbit coupling. The free electrons' damping isn't calculated, but taken as 0.1 eV. The transitions between bands are smeared by 0.1 eV, and their lifetimes, which would smooth peaks and dips, are left out.", "A reflectance is a flat surface's at normal incidence, and the colour is that of its mirror reflection in daylight. They and ε are means over polarisations. The film is free-standing and has that mean ε, and the sunlight is AM1.5G. The sphere is far smaller than the wavelength, and a value for a range is a mean over photon energy.", "r²SCAN puts the filled d bands of Ag and Au too high, so any transitions from them begin too low, in a true metal by some tenths of an eV.", "The lowest plasmon is taken as the first energy at which ε₁ rises through zero with an ε₂ under 2, or under 5 if that zero is sharp."], "structure": {"cell": {"a": 14.3, "b": 2.813, "c": 6.91, "beta": 117.25}, "sites": [["Pt", "2a", 0, 0, 0], ["Ag", "4i", 0.2218, 0, 0.1674], ["Au", "4i", 0.0861, 0, 0.7168], ["Au", "4i", 0.3797, 0, 0.6134]], "relaxed_in": "r²SCAN", "starting_structure": "a calculated one from the Alexandria database"}, "values": {"unscreened_plasma_energy_of_free_electrons_eV": 6.4, "least_unscreened_plasma_energy_over_polarisations_eV": 4.86, "polarisation_of_plasmon_and_onset": "in the direction in which the crystal conducts best", "lowest_plasmon_eV": null, "interband_onset_eV": null, "reflectance_percent": {"450 nm": 53, "550 nm": 62, "633 nm": 67, "650 nm": 68}, "permittivity_at_633_nm": {"ε1": -10, "ε2": 14}, "interband_ε2": {"0.5 eV": 66, "0.75 eV": 46, "1 eV": 27, "1.25 eV": 20, "1.5 eV": 18, "2 eV": 13, "3 eV": 8.6, "5 eV": 5.0}, "plasmonic_quality_−ε1/ε2_at_633_nm": 0.73, "colour_CIELAB": {"L*": 83, "a*": 1, "b*": 8, "C*": 8}, "sunlight_absorbed_by_an_opaque_piece_percent": 30, "daylight_through_a_10_nm_film_percent": 32, "width_of_hyperbolic_range_eV": 0.0, "absorption_of_a_small_sphere_in_water_um2_per_um3": {"400 to 700 nm": 24, "700 to 1350 nm": 4.0}, "mean_interband_ε2_from_800_to_2500_nm": 33}, "ground_state": {"method": "r²SCAN", "program": "dft", "energy_above_hull_meV_per_atom": 78, "magnetic_order": "none"}, "notes_on_the_results": {"notes": ["The free electrons' plasma energy is 6.40 eV (8.0 along b, 6.0 at 6° from c and 4.9 nearly perpendicular to the bc plane). The plasmon is given for light polarised in the direction in which the crystal conducts best. That polarisation's ε₁ first rises through zero at 6.30 eV, but with an ε₂ of 3.9 that is too damped to count as a plasmon. With such a loss a zero counts only if its width is under a fifth of its energy, and this one's width is more than that energy. That polarisation has no plasmon up to 24 eV.", "For light polarised in the direction in which the crystal conducts best, the ε₂ of the transitions between bands is already over 1 at 0.3 eV, the lowest energy that is looked at, so no onset is given.", "At 633 nm, depending on the polarisation, the reflectance runs from 62 to 70%, a contrast of 8 points.", "The absorption of a small sphere of it in water has no strong, clear peak between 0.5 and 5 eV, but rises to 77 μm² per μm³ by 5 eV. The sphere's plasmon needs ε₁ near −3.5 and a small ε₂.", "From 5.71 eV to 6.29 eV, ε₁ is negative for one polarisation and positive for another. But to count as hyperbolic it has to be larger in size than ε₂ in both, and no such range is 0.05 eV wide. Within that stretch it comes nearest at 5.93 eV, where ε is −0.31 + 4.3i nearly perpendicular to the bc plane and 0.30 + 4.1i at 5° from c."]}, "run_times": {"this_property": ["r²SCAN single point with independent-particle optics (7 atoms, 450 k-points, 111 bands, k·p interpolation between the k-points): 3.2 min on 4 vCPUs (Intel Xeon)."]}}